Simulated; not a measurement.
{"formula": "RbGe3TaO9", "space_group": "P-6c2", "property": "piezoelectric response", "method": {"name": "r²SCAN, from the Berry phases and stresses of strained cells, the Born charges and the vibrations at Γ, at 0 K", "program": "dft", "known_error": "In our tests of r²SCAN on three crystals like wurtzite, d₃₃ was 2 to 20% from the measured one, and a soft crystal's coefficients, or those whose electrons' and atoms' parts largely cancel, can be much further off."}, "notes": ["The coefficients are the independent ones of one domain, in Voigt's notation, with x along a and y in the plane of a and b. e is for a held strain, and d for a free crystal. Both change sign in the inverted crystal.", "The values leave out spin–orbit coupling.", "The remaining notes are on the crystal's structure and ground state.", "In a wide-gap oxide of Ti, V, Nb, Ta, Mo or W, the gap in r²SCAN is typically 0 to 15% below the measured edge of absorption, by our tests."], "caution": "Some of these results are doubtful; see the notes after them.", "values": {"largest_longitudinal_e_C_per_m2": 0.02, "largest_longitudinal_d_pC_per_N": 0.2, "largest_shear_d_pC_per_N": 0.4, "size_of_hydrostatic_d_pC_per_N": 0.0, "largest_longitudinal_g_mV_m_per_N": 3.0, "largest_thickness_coupling_k2_percent": 0.0, "largest_shear_thickness_coupling_k2_percent": 0.0, "largest_clamped_film_e31f_C_per_m2": 0.02, "largest_harvesting_figure_GPa": 0.01, "e_C_per_m2": {"e22": -0.02}, "d_pC_per_N": {"d22": -0.2}, "elastic_constants_GPa": {"C11": 118, "C12": 27.0, "C13": 55.0, "C33": 170, "C44": 33.0}}, "structure": {"cell": {"a": 7.071, "c": 10.194}, "sites": [["Rb", "2a", 0, 0, 0], ["Ge", "6k", 0.4539, 0.0441, 0.25], ["Ta", "2c", "1/3", "2/3", 0], ["O", "6k", 0.4031, 0.2641, 0.25], ["O", "12l", 0.1059, 0.4355, 0.1104]], "relaxed_in": "r²SCAN", "starting_structure": "a measured one from the Crystallography Open Database"}, "ground_state": {"method": "r²SCAN", "program": "dft", "energy_above_hull_meV_per_atom": 7, "magnetic_order": "none"}, "notes_on_the_results": {"notes": ["The longitudinal e is largest in size along the lattice's [1 −1 0], at −0.02 C/m². Of that, +0.11 comes from the electrons with the atoms held, and −0.13 from the atoms' shifts, to which the vibration at 783 cm⁻¹ (89% O and 11% Ge, by kinetic energy) gives −0.25.", "A plate's most nearly longitudinal thickness vibration has a coupling k² of under 0.1%, however the plate is cut. A shear thickness vibration's k² is under 0.1% in any cut.", "In a film that its substrate holds in the plane, the transverse coefficient e₃₁,f, which is the charge on its faces for a stretch in the plane, is up to 0.02 C/m² in size, with the film's normal along the lattice's [1 −1 0]. The harvesting figure e₃₁,f²/ε is under 0.1 GPa.", "In size, the largest longitudinal d is 0.2 pC/N, along the lattice's [1 −1 0]. The largest voltage coefficient g of a plate with electrodes on its faces, which is d over the free crystal's permittivity, both along its normal, is 3.0 mV m/N, along the lattice's [1 −1 0]. The largest shear coefficient of any cut is 0.4 pC/N in size, with the field along a, and the shear in a plane that contains the field. The crystal isn't polar, so an equal pressure on all sides gives no polarisation.", "No total e here reaches 0.1 C/m², and two programs' values can differ by 0.02 C/m², so e and the figures that follow from it are rough."]}, "run_times": {"this_property": ["r²SCAN DFPT Γ-point phonons, permittivity and Born charges with their ground state (28 atoms, 48 k-points, further k-points of its own for the field's response): 55 s on 16 vCPUs (AMD EPYC).", "r²SCAN single point with Berry-phase polarisation, 3 runs (28 atoms, 48 k-points): 24 to 28 s each on 4 vCPUs (Intel Xeon), summing to 77 s.", "r²SCAN single point with Berry-phase polarisation, 2 runs (28 atoms, 48 k-points): 7 to 8 s each on 16 vCPUs (AMD EPYC).", "Together these used 24 vCPU-minutes."]}}